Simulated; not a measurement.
{"material": "amorphous Ga₃₉Sn₃₄Zn₂₇ oxide", "family": "amorphous oxide semiconductors", "design": {"base": "Sn", "second": "Ga", "second_percent": 39, "third": "Zn", "third_percent": 27, "fourth": null, "fourth_percent": 0}, "nominal_atomic_percent": {"Ga": 15.38, "O": 60.55, "Sn": 13.41, "Zn": 10.65}, "method": "One cell of this glass, which learned potentials quenched from the melt and DFT then relaxed. One cell's values scatter about the glass's. Springs kept the hot anions from pairing. So fast a quench leaves more disorder than a real glass has, and the composition may really crystallise or unmix. VASP then calculated the cells in r²SCAN+rVV10 at one k-point, without spin. A learned potential proposes how the ions follow a strain or a field, and directions in which it slides are pinned. That can leave one cell's modulus a fifth too high. The moduli are Voigt's averages, an upper bound. Neighbours are counted within 1.32 times the cation's usual distance to its three nearest anions, and their means are over the cations. The mean bond length averages each kind of bond's median. The formation energy is from the elements' crystals and molecules, with no correction. The electrons' responses are plain r²SCAN's. The spectrum is of independent electrons on a finer mesh, with the empty bands raised by HSE06's shift. Tauc's line is fitted where α is 30,000 to 200,000 per cm, and no gap is given where it ends well below the cells' lowest transitions. The index is at 633 nm, from ε∞ in a finite field, with that spectrum's dispersion.", "check_against_measurements": {"summary": "Against measurements on dense films and bulk glasses of oxides and oxynitrides, this method's mean error, and its root-mean-square error in a change, were: density 1% low and 5% (45 cases); Young's modulus 18% low and 21% (29 cases); index 1% high and 3% (34 cases); dielectric constant κ 3% low and 37% (76 cases); Tauc gap 13% low and 23% (31 cases, and 1 with no value). Over amorphous materials of all sorts, they were 1% high and 2% for 50 bond lengths, and 1% high and 13% for 53 coordination numbers. No formation energy or thermal conductivity was compared.", "properties": {"density": {"bar": "met", "least_change_taken_as_resolved": "12%"}, "Young's modulus": {"bar": "missed, with an error in a change of 21% (23% among films), against a bar of 11% and 64% for predicting no change", "least_change_taken_as_resolved": "26%"}, "refractive index": {"bar": "missed, with an error in a change of 4.1% among films, against a bar of 3.5% and 19% for predicting no change", "least_change_taken_as_resolved": "7%"}, "dielectric constant κ": {"bar": "missed, with an error in a change of 37% (45% among films), against a bar of 15% and 90% for predicting no change", "least_change_taken_as_resolved": "57%"}, "mean bond length": {"bar": "missed, with an error in a change of 2.7% among films, against a bar of 2% and 22% for predicting no change", "least_change_taken_as_resolved": "4%"}, "mean coordination number": {"bar": "missed, with an error in a change of 13% (15% among films), against a bar of 10% and 69% for predicting no change", "least_change_taken_as_resolved": "17%"}}}, "atoms_in_the_cell": {"Ga": 16, "O": 63, "Sn": 14, "Zn": 11}, "density_g_per_cm3": 6.176, "youngs_modulus_gpa": 134.41, "mean_coordination": 5.171, "mean_bond_length_angstrom": 1.995, "formation_energy_ev_per_atom": -1.828, "bulk_modulus_gpa": 118.239, "shear_modulus_gpa": 51.281, "failures": [], "structure_from_the_learned_potential": {"cubic_cell_side_angstrom": 10.677, "positions_angstrom": {"Ga": [[10.608, 2.402, 10.315], [7.348, 8.79, 9.248], [3.011, 1.909, 10.283], [3.399, 3.013, 7.069], [8.613, 2.053, 4.189], [1.452, 1.913, 2.343], [7.895, 1.437, 8.852], [7.886, 6.649, 7.094], [6.654, 4.133, 3.273], [6.398, 4.039, 8.495], [9.86, 4.246, 2.36], [2.012, 5.075, 2.363], [10.254, 7.052, 5.87], [2.873, 0.546, 5.413], [5.01, 9.88, 0.652], [10.297, 7.608, 2.107]], "O": [[9.679, 8.927, 5.451], [10.339, 3.372, 6.825], [1.994, 2.254, 5.988], [5.47, 3.4, 2.065], [6.43, 4.317, 10.319], [4.399, 0.706, 10.138], [6.605, 9.559, 1.684], [0.082, 2.861, 1.448], [0.715, 8.13, 0.66], [6.912, 10.474, 8.181], [3.802, 8.484, 1.378], [9.94, 3.363, 3.997], [3.102, 6.399, 3.095], [7.721, 1.024, 2.813], [1.532, 6.861, 9.074], [9.596, 9.549, 2.478], [0.722, 5.845, 4.874], [7.255, 1.108, 10.624], [0.148, 9.22, 8.772], [5.489, 9.057, 9.718], [2.693, 5.339, 0.672], [9.899, 0.652, 0.186], [8.549, 6.544, 5.318], [4.562, 3.497, 5.639], [7.02, 6.921, 9.377], [3.979, 9.058, 7.369], [2.307, 4.599, 6.995], [4.541, 0.222, 2.166], [8.526, 6.997, 2.133], [6.085, 5.656, 4.103], [4.995, 4.951, 7.801], [3.175, 9.268, 4.526], [7.813, 4.84, 7.628], [3.961, 6.343, 9.652], [5.896, 8.458, 3.995], [4.091, 1.161, 7.063], [9.003, 2.898, 9.477], [1.36, 1.317, 9.621], [6.092, 7.062, 6.667], [8.64, 8.924, 10.513], [1.51, 10.527, 6.566], [3.441, 3.246, 9.051], [6.805, 0.058, 5.436], [6.536, 2.324, 7.895], [1.648, 0.132, 1.472], [0.256, 5.718, 2.165], [1.483, 0.721, 3.885], [1.268, 7.79, 6.333], [8.219, 8.437, 7.604], [9.564, 0.788, 5.122], [0.827, 8.272, 3.48], [5.885, 6.259, 1.424], [9.263, 0.742, 7.764], [7.122, 2.983, 4.646], [4.522, 1.08, 4.459], [1.918, 3.591, 3.485], [8.048, 4.243, 1.926], [2.917, 2.533, 1.332], [9.888, 6.39, 7.606], [9.352, 5.768, 10.181], [0.687, 4.034, 9.464], [2.598, 9.306, 9.707], [3.753, 6.779, 5.736]], "Sn": [[8.403, 10.118, 6.524], [5.113, 5.386, 5.853], [6.067, 10.475, 3.515], [2.231, 7.341, 4.631], [0.782, 10.124, 10.479], [2.395, 5.025, 8.97], [10.658, 10.048, 4.114], [4.9, 10.561, 8.385], [2.628, 7.471, 0.061], [9.671, 4.52, 8.416], [7.623, 6.054, 0.473], [1.9, 8.944, 7.781], [0.935, 3.901, 5.345], [8.339, 10.458, 1.14]], "Zn": [[4.855, 8.452, 5.689], [4.233, 2.131, 2.778], [0.272, 1.4, 6.994], [7.509, 7.152, 3.828], [5.264, 6.984, 8.484], [4.876, 7.284, 2.675], [6.874, 2.76, 0.787], [10.187, 7.434, 9.4], [5.871, 1.96, 5.907], [2.853, 9.847, 2.655], [4.707, 4.979, 0.561]]}}, "structure_relaxed_by_dft": {"cubic_cell_side_angstrom": 10.659, "positions_angstrom": {"Ga": [[10.59, 2.407, 10.298], [7.348, 8.777, 9.224], [3.006, 1.901, 10.265], [3.402, 3.01, 7.056], [8.6, 2.058, 4.193], [1.447, 1.912, 2.344], [7.874, 1.432, 8.842], [7.878, 6.631, 7.087], [6.635, 4.142, 3.27], [6.367, 4.032, 8.486], [9.838, 4.249, 2.36], [2.011, 5.051, 2.356], [10.237, 7.026, 5.849], [2.871, 0.533, 5.411], [5.0, 9.86, 0.651], [10.276, 7.596, 2.101]], "O": [[9.659, 8.898, 5.425], [10.313, 3.354, 6.825], [1.989, 2.24, 5.987], [5.444, 3.413, 2.056], [6.415, 4.306, 10.309], [4.4, 0.702, 10.119], [6.596, 9.537, 1.683], [0.075, 2.859, 1.453], [0.719, 8.119, 0.652], [6.894, 10.451, 8.161], [3.791, 8.474, 1.383], [9.925, 3.369, 4.005], [3.108, 6.379, 3.082], [7.706, 1.036, 2.803], [1.539, 6.872, 9.032], [9.58, 9.537, 2.478], [0.727, 5.823, 4.851], [7.235, 1.096, 10.612], [0.134, 9.205, 8.748], [5.48, 9.017, 9.696], [2.676, 5.323, 0.653], [9.877, 0.655, 0.191], [8.532, 6.507, 5.297], [4.548, 3.5, 5.609], [7.029, 6.897, 9.333], [3.977, 9.02, 7.363], [2.293, 4.599, 6.971], [4.53, 0.235, 2.161], [8.505, 6.98, 2.128], [6.055, 5.675, 4.085], [4.958, 4.944, 7.787], [3.176, 9.257, 4.524], [7.792, 4.813, 7.604], [3.955, 6.35, 9.632], [5.898, 8.458, 3.991], [4.08, 1.145, 7.048], [8.973, 2.902, 9.474], [1.352, 1.312, 9.572], [6.085, 7.06, 6.657], [8.631, 8.897, 10.508], [1.507, 10.489, 6.571], [3.438, 3.238, 9.031], [6.804, 0.06, 5.423], [6.505, 2.312, 7.882], [1.648, 0.143, 1.455], [0.26, 5.718, 2.154], [1.489, 0.716, 3.88], [1.267, 7.768, 6.313], [8.226, 8.428, 7.581], [9.552, 0.781, 5.116], [0.838, 8.26, 3.467], [5.862, 6.262, 1.4], [9.255, 0.74, 7.764], [7.104, 2.992, 4.65], [4.523, 1.083, 4.458], [1.926, 3.569, 3.491], [8.025, 4.228, 1.921], [2.911, 2.549, 1.327], [9.876, 6.372, 7.596], [9.341, 5.75, 10.17], [0.695, 4.031, 9.44], [2.603, 9.301, 9.69], [3.746, 6.769, 5.728]], "Sn": [[8.405, 10.107, 6.507], [5.109, 5.385, 5.846], [6.052, 10.469, 3.508], [2.234, 7.324, 4.615], [0.772, 10.108, 10.451], [2.404, 5.026, 8.945], [10.649, 10.028, 4.109], [4.886, 10.531, 8.369], [2.628, 7.458, 0.065], [9.65, 4.511, 8.402], [7.602, 6.045, 0.462], [1.892, 8.896, 7.779], [0.929, 3.885, 5.35], [8.323, 10.443, 1.145]], "Zn": [[4.853, 8.45, 5.675], [4.217, 2.142, 2.788], [0.31, 1.399, 7.044], [7.504, 7.165, 3.827], [5.249, 7.018, 8.47], [4.883, 7.263, 2.686], [6.888, 2.756, 0.799], [10.161, 7.425, 9.401], [5.859, 1.955, 5.901], [2.847, 9.829, 2.644], [4.693, 4.928, 0.596]]}}, "run_times": ["melt and quench on the learned potential PET-MAD-S 1.6, 6 runs (101 to 104 atoms): 1,936 to 3,060 s each on 16 vCPUs (AMD EPYC, Intel Xeon).", "r²SCAN+rVV10 relaxation in VASP, 6 runs (101 to 104 atoms): 657 to 2,482 s each on 16 vCPUs (AMD EPYC, Intel Xeon).", "r²SCAN response to a field in VASP, 4 runs (101 to 104 atoms): 1,332 to 3,284 s each on 16 vCPUs (AMD EPYC, Intel Xeon).", "r²SCAN+rVV10 force constants in VASP, 4 runs (101 to 104 atoms): 1,653 to 2,016 s each on 16 vCPUs (AMD EPYC, Intel Xeon).", "r²SCAN+rVV10 elastic constants in VASP, 6 runs (101 to 104 atoms): 3,084 to 6,869 s each on 16 vCPUs (AMD EPYC).", "HSE06 levels in VASP, 4 runs (101 to 104 atoms): 258 to 578 s each on 16 vCPUs (AMD EPYC, Intel Xeon).", "r²SCAN optical spectrum in VASP, 4 runs (101 to 104 atoms): 1,274 to 1,509 s each on 16 vCPUs (AMD EPYC, Intel Xeon)."]}